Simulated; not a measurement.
{"material": "amorphous SiO₂/largely crystalline HfO₂ with an oxide layer of 75% Sr and 25% Ca", "family": "dipole layers between amorphous silica and largely crystalline hafnia", "design": {"dopant": "Sr", "codopant": "Ca", "share": 25}, "added_cations_1e14_per_cm2": {"Ca": 1.81, "Sr": 5.44}, "method": "Learned potentials made this structure. NEP89 quenched the two films, and PET-MAD relaxed them, and then, with every mass set to 25 u, melted the middle of the stack at 5000 K, held it at 3200 K for 4.5 ps, cooled it to 1400 K in 9 ps and then to 100 K, and relaxed it. r²SCAN at 500 eV (PAW, Γ point, dipole correction) then relaxed it for up to 12 steps, towards 0.12 eV/Å. Atoms tagged 0 stayed where the potentials put them, and those tagged 2 moved as one body. The undoped stacks' and crystalline oxides' values were calculated beforehand in the DFT code, with the same PAW files. A threshold shift is the vacuum step of a blank, which is the same stack with a layer of HfO₂, less this stack's.", "check_against_measurements": "This method missed its check: for six elements, differences between mean shifts were 0.32 V off, where 0.25 was allowed and predicting no change gives 0.44. That supports a large change's direction, and not its size. The other quantities are unchecked. No measured shift was compared for Ca. Measured with Sr alone, in other stacks: the most negative of five caps of unknown dose (Kirsch et al., Applied Physics Letters, 2008), whose shifts were 0.25 to 0.6 V in size (Sivasubramani et al., VLSI Symposium 2007).", "limits": "There is no silicon channel, gate metal or fixed charge, and the layer was put at the interface by hand. The potentials have no explicit long-range electrostatics. PET-MAD's energies favour large dipoles more than r²SCAN's do, so it probably exaggerates differences between layers. The slab's free faces can set its gap. The melt's height is fixed by an assumed volume for each oxide, which the added thickness mostly repeats.", "note": "This is one small glass. Its step scatters from glass to glass by 0.6 to 1.2 V, depending on the layer, so only the mean of many is a prediction. A state's shares are as the DFT code divides it among the atoms, and another division would give other shares.", "zero_of_the_shifts": "The blank only adds HfO₂ to HfO₂, which should shift nothing, yet its vacuum step lies 0.26 ± 0.05 V from that of the stack with no layer, for an unknown cause. So the zero of these shifts is unsure by about that much, and those from the blank were mostly more negative than the measured ones.", "threshold_shift_of_all_cells_V": {"mean": -1.085, "standard_error": 0.088, "cells": 127, "mean_from_the_stack_with_no_layer": -0.816}, "r2SCAN": {"vacuum_step_hafnia_less_silica_eV": -0.238, "slab_gap_eV": 3.943, "highest_filled_state_shares": {"O": 0.95, "Si": 0.0, "Hf": 0.04, "Ca": 0.0, "Sr": 0.01}, "lowest_empty_state_shares": {"O": 0.39, "Si": 0.0, "Hf": 0.5, "Ca": 0.0, "Sr": 0.11}, "threshold_shift_V": -1.384, "largest_force_left_eV_per_angstrom": 0.21, "dopants": {"Ca": {"effective_coordination_number": 4.85, "oxygen_bond_angstrom": 2.358, "share_of_its_oxygens_on_Si": 0.64, "share_of_its_oxygens_on_Hf": 0.55}, "Sr": {"effective_coordination_number": 4.83, "oxygen_bond_angstrom": 2.522, "share_of_its_oxygens_on_Si": 0.37, "share_of_its_oxygens_on_Hf": 0.74}}, "Si_O_Si_bridges": 42, "oxygens_on_one_Si": 12, "O_O_bonds": 0}, "structure_from_the_learned_potentials": {"cell_angstrom": [10.5, 10.5, 29.0], "elements": "O Si O Si O O O Si Si Si Si O O O O O O O Si O O O O O O O O Si Si O O O Si Si Si Si O O O O O Si O Si Si O O Si O O O Si Si Si O O Si O O O O O O O O O O Si Si O O Si O O O O Hf O Hf O Hf O O O O O O O Hf O O O O Hf O Hf Hf Hf Hf Hf O O O O O O O O Hf Hf O O O O O O O O Hf Hf O O Hf O Hf O O Hf O Hf O Hf O O Hf O Hf O Hf Hf O Hf O O Ca Sr O O Sr Sr O O Sr Sr O O Ca O Sr O", "tags": "1110001101110111100011001101110100101100111100011110000000010000010000011221121111111212211212212211222212111121112221121222222221121121221211221111111111111111", "positions_angstrom": [[9.854, 5.6, 9.611], [3.432, 4.454, 15.212], [6.076, 2.718, 12.921], [8.991, 2.382, 6.442], [5.299, 9.043, 7.341], [9.316, 6.219, 5.356], [1.996, 10.203, 10.364], [8.839, 0.29, 11.498], [4.609, 7.704, 7.924], [0.846, 5.463, 10.23], [7.348, 2.746, 11.871], [1.329, 8.47, 12.252], [9.418, 9.768, 7.704], [5.089, 4.36, 14.913], [7.209, 5.527, 10.017], [1.902, 6.724, 9.89], [4.081, 5.234, 9.862], [3.86, 3.095, 8.229], [1.38, 1.75, 6.801], [6.755, 5.609, 5.348], [0.757, 5.414, 11.855], [4.428, 7.771, 9.541], [10.026, 8.776, 5.355], [5.055, 3.831, 6.09], [5.716, 5.272, 12.182], [8.776, 0.739, 9.937], [8.08, 2.36, 7.796], [3.485, 6.717, 10.34], [7.651, 8.327, 12.956], [6.11, 8.393, 13.35], [10.437, 7.407, 7.554], [7.936, 9.501, 11.806], [5.292, 5.45, 6.022], [2.692, 6.386, 6.373], [2.715, 0.994, 9.579], [8.342, 5.941, 8.982], [3.559, 6.95, 11.903], [6.91, 2.415, 10.314], [0.071, 2.704, 6.714], [8.96, 0.892, 5.738], [1.749, 4.208, 9.656], [6.225, 3.208, 14.559], [8.114, 4.182, 12.004], [0.793, 9.4, 11.061], [9.948, 10.167, 6.205], [8.339, 5.241, 7.541], [8.464, 3.611, 5.523], [7.596, 1.486, 9.098], [5.93, 1.914, 15.462], [7.715, 3.705, 14.872], [3.19, 5.736, 16.178], [4.161, 2.634, 6.707], [5.199, 0.071, 7.856], [8.218, 5.172, 5.922], [0.951, 0.298, 6.203], [2.693, 2.35, 6.036], [10.4, 7.28, 5.923], [2.547, 5.174, 7.466], [3.906, 0.121, 8.834], [10.326, 8.702, 9.964], [8.208, 7.57, 8.823], [5.4, 6.366, 7.389], [3.919, 6.022, 5.339], [6.625, 0.3, 8.564], [1.715, 1.569, 8.364], [3.239, 1.973, 10.717], [4.995, 1.237, 6.73], [9.597, 8.398, 8.553], [3.162, 4.442, 8.794], [3.12, 7.67, 7.267], [1.366, 6.71, 5.521], [7.157, 5.556, 11.66], [3.002, 3.055, 15.892], [1.789, 9.636, 23.657], [1.79, 6.138, 23.661], [7.313, 7.807, 16.71], [2.079, 4.481, 19.668], [1.787, 2.636, 23.657], [6.248, 9.281, 17.915], [8.211, 5.938, 19.454], [1.387, 2.448, 17.143], [2.342, 8.015, 17.89], [5.295, 0.737, 17.907], [0.075, 9.424, 19.904], [5.179, 7.602, 18.326], [4.194, 4.389, 21.648], [0.151, 2.481, 15.539], [9.443, 4.394, 21.646], [2.94, 7.887, 23.233], [0.798, 4.304, 18.025], [0.666, 9.163, 15.971], [9.447, 7.886, 21.648], [0.136, 1.032, 17.918], [2.936, 0.887, 23.23], [6.714, 0.889, 21.844], [4.316, 0.69, 15.916], [0.354, 9.636, 22.128], [5.604, 6.138, 22.132], [3.685, 8.054, 19.478], [8.917, 8.763, 16.184], [9.44, 0.893, 21.645], [1.469, 4.389, 21.843], [9.48, 9.64, 23.596], [9.478, 2.641, 23.597], [5.077, 9.408, 16.155], [9.482, 6.138, 23.603], [8.685, 8.602, 14.178], [2.48, 0.651, 16.893], [1.876, 6.654, 13.116], [9.579, 4.395, 19.376], [6.718, 4.39, 21.842], [0.3, 2.95, 20.117], [10.059, 7.953, 17.743], [5.218, 9.653, 19.956], [4.19, 0.888, 21.647], [7.041, 6.138, 23.66], [4.231, 9.639, 23.605], [2.868, 7.829, 14.508], [4.173, 1.087, 19.495], [8.185, 0.889, 23.229], [3.331, 5.986, 19.626], [4.231, 6.136, 23.601], [8.19, 7.887, 23.232], [1.474, 7.888, 21.841], [2.936, 4.386, 23.231], [7.038, 2.64, 23.658], [6.721, 7.887, 21.843], [5.6, 2.639, 22.131], [7.04, 9.637, 23.658], [1.136, 9.756, 18.145], [7.802, 9.07, 19.274], [5.602, 9.637, 22.132], [0.404, 5.963, 20.04], [0.611, 6.366, 14.714], [0.351, 2.639, 22.128], [2.733, 10.006, 19.407], [8.188, 4.389, 23.231], [1.465, 0.888, 21.841], [1.759, 7.346, 16.071], [0.353, 6.139, 22.132], [5.502, 2.532, 20.069], [9.194, 7.749, 19.533], [4.196, 7.894, 21.65], [4.228, 2.638, 23.6], [8.438, 2.089, 16.385], [6.156, 4.518, 18.91], [8.264, 3.241, 18.411], [2.791, 4.762, 13.722], [5.339, 7.172, 15.334], [8.7, 0.87, 19.426], [8.078, 10.388, 16.882], [10.393, 0.03, 11.889], [9.89, 4.356, 13.95], [1.17, 0.329, 14.348], [8.4, 1.602, 12.375], [2.887, 2.75, 18.951], [4.064, 3.74, 11.935], [3.506, 0.449, 14.132], [4.146, 9.41, 12.472], [7.98, 6.83, 12.284]]}, "structure_after_r2SCAN": {"cell_angstrom": [10.5, 10.5, 29.0], "elements": "O Si O Si O O O Si Si Si Si O O O O O O O Si O O O O O O O O Si Si O O O Si Si Si Si O O O O O Si O Si Si O O Si O O O Si Si Si O O Si O O O O O O O O O O Si Si O O Si O O O O Hf O Hf O Hf O O O O O O O Hf O O O O Hf O Hf Hf Hf Hf Hf O O O O O O O O Hf Hf O O O O O O O O Hf Hf O O Hf O Hf O O Hf O Hf O Hf O O Hf O Hf O Hf Hf O Hf O O Ca Sr O O Sr Sr O O Sr Sr O O Ca O Sr O", "tags": "1110001101110111100011001101110100101100111100011110000000010000010000011221121111111212211212212211222212111121112221121222222221121121221211221111111111111111", "positions_angstrom": [[9.843, 5.573, 9.57], [3.288, 4.104, 15.053], [5.966, 2.642, 12.76], [8.991, 2.382, 6.442], [5.299, 9.043, 7.341], [9.316, 6.219, 5.356], [2.017, 10.123, 10.328], [8.884, 0.322, 11.406], [4.609, 7.704, 7.924], [0.827, 5.383, 10.194], [7.285, 2.709, 11.797], [1.179, 8.363, 12.222], [9.418, 9.768, 7.704], [4.982, 4.095, 14.882], [7.155, 5.493, 9.948], [1.875, 6.665, 9.896], [4.06, 5.23, 9.882], [3.86, 3.095, 8.229], [1.38, 1.75, 6.801], [6.755, 5.609, 5.348], [0.704, 5.203, 11.781], [4.391, 7.755, 9.543], [10.026, 8.776, 5.355], [5.055, 3.831, 6.09], [5.702, 5.328, 12.216], [8.85, 0.83, 9.864], [8.08, 2.36, 7.796], [3.444, 6.708, 10.383], [7.665, 8.331, 12.713], [6.106, 8.451, 12.976], [10.437, 7.407, 7.554], [7.988, 9.51, 11.569], [5.292, 5.45, 6.022], [2.692, 6.386, 6.373], [2.684, 0.959, 9.567], [8.342, 5.941, 8.982], [3.492, 6.99, 11.936], [6.848, 2.374, 10.25], [0.071, 2.704, 6.714], [8.96, 0.892, 5.738], [1.742, 4.151, 9.592], [6.125, 2.976, 14.442], [8.032, 4.146, 11.913], [0.786, 9.36, 11.042], [9.948, 10.167, 6.205], [8.339, 5.241, 7.541], [8.464, 3.611, 5.523], [7.601, 1.488, 9.074], [5.818, 1.581, 15.157], [7.632, 3.398, 14.723], [2.79, 5.183, 16.129], [4.161, 2.634, 6.707], [5.199, 0.071, 7.856], [8.218, 5.172, 5.922], [0.951, 0.298, 6.203], [2.693, 2.35, 6.036], [10.4, 7.28, 5.923], [2.547, 5.174, 7.466], [3.906, 0.121, 8.834], [10.331, 8.69, 9.936], [8.208, 7.57, 8.823], [5.4, 6.366, 7.389], [3.919, 6.022, 5.339], [6.625, 0.3, 8.564], [1.715, 1.569, 8.364], [3.254, 1.906, 10.698], [4.995, 1.237, 6.73], [9.597, 8.398, 8.553], [3.162, 4.442, 8.794], [3.12, 7.67, 7.267], [1.366, 6.71, 5.521], [7.124, 5.545, 11.596], [2.901, 2.595, 15.458], [1.708, 9.076, 23.202], [1.709, 5.578, 23.206], [6.993, 7.322, 16.02], [2.01, 3.949, 19.248], [1.706, 2.076, 23.202], [6.047, 8.751, 17.385], [8.075, 5.303, 19.089], [1.264, 1.995, 16.723], [2.003, 7.514, 17.8], [5.19, 0.245, 17.465], [-0.095, 8.853, 19.366], [4.91, 7.131, 17.774], [4.113, 3.829, 21.193], [0.05, 1.963, 15.142], [9.362, 3.834, 21.191], [2.858, 7.327, 22.778], [0.692, 3.82, 17.585], [0.354, 8.67, 16.051], [9.366, 7.326, 21.193], [0.021, 0.644, 17.578], [2.855, 0.327, 22.775], [6.633, 0.329, 21.389], [4.206, 0.32, 15.513], [0.272, 9.076, 21.673], [5.523, 5.578, 21.677], [3.572, 7.525, 19.091], [8.71, 8.2, 15.922], [9.359, 0.333, 21.19], [1.388, 3.829, 21.388], [9.399, 9.08, 23.141], [9.397, 2.081, 23.142], [4.92, 9.031, 15.661], [9.4, 5.578, 23.148], [8.724, 8.591, 13.914], [2.367, 0.19, 16.486], [1.698, 6.519, 13.114], [9.481, 3.796, 18.947], [6.637, 3.83, 21.387], [0.286, 2.439, 19.668], [9.782, 6.693, 17.111], [5.232, 9.12, 19.492], [4.109, 0.328, 21.192], [6.96, 5.578, 23.205], [4.15, 9.079, 23.15], [2.414, 7.462, 14.678], [4.129, 0.604, 19.073], [8.104, 0.329, 22.774], [3.234, 5.475, 19.264], [4.15, 5.576, 23.146], [8.109, 7.327, 22.777], [1.392, 7.328, 21.386], [2.855, 3.826, 22.776], [6.956, 2.08, 23.204], [6.64, 7.327, 21.388], [5.519, 2.079, 21.676], [6.958, 9.077, 23.203], [1.129, 9.451, 17.843], [7.788, 8.259, 18.508], [5.52, 9.077, 21.677], [0.285, 5.426, 19.586], [0.298, 5.952, 14.45], [0.27, 2.079, 21.673], [2.722, 9.551, 19.081], [8.107, 3.829, 22.776], [1.384, 0.328, 21.386], [1.237, 6.631, 16.167], [0.272, 5.579, 21.677], [5.478, 2.0, 19.619], [9.187, 7.021, 19.03], [4.115, 7.334, 21.195], [4.146, 2.078, 23.145], [8.38, 1.529, 15.983], [6.097, 3.937, 18.339], [8.183, 2.627, 18.008], [2.797, 4.647, 13.573], [5.041, 6.9, 14.587], [8.475, 0.195, 18.993], [7.893, 9.886, 16.533], [10.426, 0.054, 11.813], [9.878, 3.878, 13.715], [1.098, -0.431, 14.23], [8.364, 1.589, 12.306], [2.842, 2.25, 18.505], [4.032, 3.714, 11.869], [3.402, 0.077, 13.734], [4.349, 9.632, 11.887], [7.996, 6.826, 12.087]]}, "run_times": ["melt and quench of 2 cells with the learned potential PET-MAD, 64 runs (160 atoms): 2,532 to 5,174 s each on 4 vCPUs (AMD EPYC, Intel Xeon).", "r²SCAN relaxation, 127 runs (160 atoms): 103 to 1,049 s each on 16 vCPUs (AMD EPYC, Intel Xeon).", "HSE06 single point, 4 runs (160 atoms): 415 to 643 s each on 16 vCPUs (AMD EPYC)."]}